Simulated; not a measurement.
{"series": "Exchange of Me in SiHMe3 with a co-reactant, in the gas", "what_changes": "the co-reactant", "about": "These values are gathered from the members' own records, and the series may have further members that aren't given here. A pair of members is compared in the methods that have both. The methods disagree on it if two put it in opposite orders, each by more than any stated margin, and it's otherwise too close to tell if one is within that margin. Signs are counted likewise. A percentage is null where the mean size is within the margin. Agreement between methods doesn't show that they're right.", "quantities": [{"quantity": "the reaction's enthalpy at 298 K, in kJ/mol", "methods_and_checks": ["Single points, in Gaussian bases, on PBE0-D3(BJ) structures, with shared vibrational and spin–orbit terms. CCSD(T) is in a triple-zeta basis, with MP2's correction to quadruple zeta. A member may never have been made. The check that follows covers only the members that are marked as within it. On 30 measured exchange enthalpies (nearly all the mean, per ligand, of replacing all of a centre's halides, methyls or hydrides with HF or water), ωB97M-V is off by a mean of 5 kJ/mol (11%), and passes the marks that were set beforehand."], "members": [{"member": "HF, which leaves F on the centre and gives H–Me", "note": "It's within the check.", "ωB97M-V": -146.1, "PBE0-D3(BJ)": -136.9, "r²SCAN-D4": -150.6, "ωB97M(2)": -146.2, "CCSD(T)": -146.4}, {"member": "NH3, which leaves NH2 on the centre and gives H–Me", "note": "It's within the check.", "ωB97M-V": -55.4, "PBE0-D3(BJ)": -51.3, "r²SCAN-D4": -56.3, "ωB97M(2)": -56.0, "CCSD(T)": -56.4}, {"member": "H2O, which leaves OH on the centre and gives H–Me", "note": "It's within the check.", "ωB97M-V": -98.9, "PBE0-D3(BJ)": -92.0, "r²SCAN-D4": -102.1, "ωB97M(2)": -99.7, "CCSD(T)": -100.0}], "agreement": {"margin": 4.0, "all methods": {"on_each_member's_sign": {"agree": 3, "disagree": 0}, "on_each_pair's_order": {"agree": 3, "disagree": 0}}, "PBE0-D3(BJ) against ωB97M-V": {"on_each_member's_sign": {"agree": 3, "disagree": 0}, "on_each_pair's_order": {"agree": 3, "disagree": 0}, "mean_difference": 6.73, "mean_absolute_difference_as_percent_of_the_mean_size": 6.7, "mean_absolute_difference_in_changes_between_members_as_percent_of_their_mean_size": 5.6}, "r²SCAN-D4 against ωB97M-V": {"on_each_member's_sign": {"agree": 3, "disagree": 0}, "on_each_pair's_order": {"agree": 3, "disagree": 0}, "mean_difference": -2.87, "mean_absolute_difference_as_percent_of_the_mean_size": 2.9, "mean_absolute_difference_in_changes_between_members_as_percent_of_their_mean_size": 4.0}, "ωB97M(2) against ωB97M-V": {"on_each_member's_sign": {"agree": 3, "disagree": 0}, "on_each_pair's_order": {"agree": 3, "disagree": 0}, "mean_difference": -0.5, "mean_absolute_difference_as_percent_of_the_mean_size": 0.5, "mean_absolute_difference_in_changes_between_members_as_percent_of_their_mean_size": 0.8}, "CCSD(T) against ωB97M-V": {"on_each_member's_sign": {"agree": 3, "disagree": 0}, "on_each_pair's_order": {"agree": 3, "disagree": 0}, "mean_difference": -0.8, "mean_absolute_difference_as_percent_of_the_mean_size": 0.8, "mean_absolute_difference_in_changes_between_members_as_percent_of_their_mean_size": 0.9}}}, {"quantity": "the saddle point's enthalpy over the separate reactants at 298 K, in kJ/mol", "methods_and_checks": ["Single points, in Gaussian bases, on PBE0-D3(BJ) structures, with shared vibrational and spin–orbit terms. CCSD(T) is in a triple-zeta basis, with MP2's correction to quadruple zeta. A member may never have been made. The check that follows covers only the members that are marked as within it. A check on 9 measured activation energies (of β-hydride elimination from alkyls of B, Al and Ga, and of the decay of SiH4, Si2H6 and GeH4) missed its marks, as only 5 gave a saddle in PBE0. With ωB97M-V added for such saddles, 9 of the same cases give one, and ωB97M-V is off by a mean of 10 kJ/mol (6.3%), and most on Si2H6, whose saddle lies under its products. Its changes between like molecules are 83% off, and too few are clear for a verdict. Any complex of the two reactants isn't calculated here. Where a Lewis acid meets a base such as NH3 or H2O, the barrier from their complex can be higher by 100 kJ/mol or more."], "members": [{"member": "HF, which leaves F on the centre and gives H–Me", "ωB97M-V": 143.7, "PBE0-D3(BJ)": 139.7, "r²SCAN-D4": 128.8, "ωB97M(2)": 152.1, "CCSD(T)": 157.5}, {"member": "NH3, which leaves NH2 on the centre and gives H–Me", "ωB97M-V": 208.2, "PBE0-D3(BJ)": 197.0, "r²SCAN-D4": 196.0, "ωB97M(2)": 214.5, "CCSD(T)": 214.3}, {"member": "H2O, which leaves OH on the centre and gives H–Me", "ωB97M-V": 188.7, "PBE0-D3(BJ)": 181.7, "r²SCAN-D4": 175.6, "ωB97M(2)": 196.4, "CCSD(T)": 197.7}], "agreement": {"margin": 4.0, "all methods": {"on_each_member's_sign": {"agree": 3, "disagree": 0}, "on_each_pair's_order": {"agree": 3, "disagree": 0}}, "PBE0-D3(BJ) against ωB97M-V": {"on_each_member's_sign": {"agree": 3, "disagree": 0}, "on_each_pair's_order": {"agree": 3, "disagree": 0}, "mean_difference": -7.4, "mean_absolute_difference_as_percent_of_the_mean_size": 4.1, "mean_absolute_difference_in_changes_between_members_as_percent_of_their_mean_size": 11.2}, "r²SCAN-D4 against ωB97M-V": {"on_each_member's_sign": {"agree": 3, "disagree": 0}, "on_each_pair's_order": {"agree": 3, "disagree": 0}, "mean_difference": -13.4, "mean_absolute_difference_as_percent_of_the_mean_size": 7.4, "mean_absolute_difference_in_changes_between_members_as_percent_of_their_mean_size": 4.2}, "ωB97M(2) against ωB97M-V": {"on_each_member's_sign": {"agree": 3, "disagree": 0}, "on_each_pair's_order": {"agree": 3, "disagree": 0}, "mean_difference": 7.47, "mean_absolute_difference_as_percent_of_the_mean_size": 4.1, "mean_absolute_difference_in_changes_between_members_as_percent_of_their_mean_size": 3.3}, "CCSD(T) against ωB97M-V": {"on_each_member's_sign": {"agree": 3, "disagree": 0}, "on_each_pair's_order": {"agree": 3, "disagree": 0}, "mean_difference": 9.63, "mean_absolute_difference_as_percent_of_the_mean_size": 5.3, "mean_absolute_difference_in_changes_between_members_as_percent_of_their_mean_size": 11.9}}}]}